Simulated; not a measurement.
{"formula": "SnV4Te8", "space_group": "F-43m", "property": "magnetic ground state among collinear orders", "method": {"name": "r²SCAN+rVV10", "program": "dft", "known_error": "On metals of V to Ni other than oxides and halides in our tests, it told rightly whether a magnet has a net moment or is an antiferromagnet in 82 of 96, made strong magnets' net moments 14% too large on average, and gave moments to 13 of 22 that have no magnetic order. Its competing phases and elements may have used any of our builds. Put on one zero, their energies agreed within 0.13 meV per atom in nine of ten, but about one magnetic run in fifty ended in another state."}, "notes": ["The moments are spins alone, and a site's is that within a sphere whose radius is about 0.4 of its atom's shortest bond.", "A label such as Te1 counts that element's sites, in the structure's order.", "The values with spin–orbit coupling rest on a further run, with no atom moved and the spins started along c. All the others leave it out.", "The polarisation is averaged over about 0.1 eV.", "Moments that are too large can reverse the polarisation's sign, as they do in iron.", "In our tests, without rVV10, r²SCAN made most magnetic metals' net moments too large, a few by over half. A weak moment can be several times too large, and even a large one may not be real."], "caution": "Some of these results are doubtful; see the notes after them.", "structure": {"cell": {"a": 11.292}, "sites": [["Sn", "4a", 0, 0, 0], ["V", "16e", 0.3917, 0.3917, 0.3917], ["Te", "16e", 0.1418, 0.1418, 0.1418], ["Te", "16e", 0.628, 0.628, 0.628]], "relaxed_in": "r²SCAN+rVV10", "starting_structure": "a calculated one from the Alexandria database"}, "values": {"magnetic_order": "ferromagnetic", "kind_of_order_is_decided_in_this_method": true, "net_moment_μB_per_formula_unit": 7.79, "magnetisation_T": 0.25, "site_moments_μB": {"V": [2.12, 1.99], "Te1": -0.11, "Te2": -0.16}, "spin_polarisation_at_fermi_level_percent": 87, "with_spin_orbit": {"sizes_of_spin_moments_μB": {"V": {"from": 2.0, "to": 2.12}, "Te": 0.13}, "net_spin_moment_μB_per_formula_unit": 7.8}, "without_it_on_the_same_k_points": {"sizes_of_spin_moments_μB": {"V": {"from": 1.99, "to": 2.11}, "Te": 0.13}, "net_spin_moment_μB_per_formula_unit": 7.72}, "list_of_orders": [{"order": "parallel spins", "energy_meV_per_magnetic_atom": 0}, {"order": "spins opposed in none of the V–V pairs at 3.37 Å, none at 3.55 Å and 1/3 at 4.48 Å", "energy_meV_per_magnetic_atom": 14.9}, {"order": "spins opposed in none of the V–V pairs at 3.37 Å, none at 3.55 Å and all at 4.48 Å", "energy_meV_per_magnetic_atom": 17.2}, {"order": "spins opposed in none of the V–V pairs at 3.37 Å, all at 3.55 Å and none at 4.48 Å", "energy_meV_per_magnetic_atom": 81}]}, "ground_state": {"method": "r²SCAN+rVV10", "program": "dft", "energy_above_hull_meV_per_atom": 49}, "notes_on_the_results": {"notes": ["By their coarse meshes of k-points, the list's energies can be several meV off.", "This is the lowest state found from 22 collinear starts. The list's distances and energies, per V, are from rougher runs with fewer k-points, on one structure close to the final one. With the two compared states relaxed and with the full k-points, the best other state lies 12.1 meV per V higher. The list leaves out further states, from +113 up.", "Parallel spins gain 14.6 meV per V on leaving the crystal's symmetry, under which the electrons share a degenerate level's orbitals equally. That comes from filling some of those orbitals rather than others, together with the distortion, and mostly from the filling if the atoms hardly move.", "A distortion to a lower symmetry strains the crystal by up to 1.0% and shifts atoms by up to 0.08 Å, which is averaged out in the structure that is given. Before that averaging, 3/4 of V has 6 Te at 2.67 to 2.91 Å and 1/4 has 6 Te (3 at 2.70 and 3 at 2.85 Å).", "It isn't a half-metal: the majority spin has a gap of 0.31 eV, but the Fermi level lies 0.18 eV above it."]}}